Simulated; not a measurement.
{"material": "amorphous Si₄₅Al₃₀B₂₅ oxynitride with 19% N", "family": "silicate glasses and oxynitrides", "design": {"base": "Si", "second": "B", "second_percent": 25, "third": "Al", "third_percent": 30, "fourth": null, "fourth_percent": 0, "nitrogen": 19}, "nominal_atomic_percent": {"Al": 11.65, "B": 9.71, "N": 11.62, "O": 49.55, "Si": 17.47}, "method": "One cell of this glass, which learned potentials quenched from the melt and DFT then relaxed. One cell's values scatter about the glass's. Springs kept the hot anions from pairing. So fast a quench leaves more disorder than a real glass has, and the composition may really crystallise or unmix. VASP then calculated the cells in r²SCAN+rVV10 at one k-point, without spin. A cell counts as relaxed if no force is over 0.15 eV/Å. A learned potential proposes how the ions follow a strain or a field, and directions in which it slides are pinned. That can leave one cell's modulus a fifth too high. The moduli are Voigt's averages, an upper bound. Neighbours are counted within 1.32 times the cation's usual distance to its three nearest anions, and their means are over the cations. The mean bond length averages each kind of bond's median. The formation energy is from the elements' crystals and molecules, whose runs had their own cutoff and k-meshes, with no correction. The electrons' responses are plain r²SCAN's. The spectrum is of independent electrons on a finer mesh, with the empty bands raised by HSE06's shift. Tauc's line is fitted where α is 30,000 to 200,000 per cm, and no gap is given where it ends well below the cells' lowest transitions. The index is at 633 nm, from ε∞ in a finite field, with that spectrum's dispersion.", "check_against_measurements": {"summary": "Against measurements on dense films and bulk glasses of oxides and oxynitrides, this method's mean error, and its root-mean-square error in a change, were: density 1% low and 5% (45 cases); Young's modulus 18% low and 21% (29 cases); index 1% high and 3% (34 cases); dielectric constant κ 3% low and 37% (76 cases); Tauc gap 13% low and 23% (31 cases, and 1 with no value). Over amorphous materials of all sorts, they were 1% high and 2% for 50 bond lengths, and 1% high and 13% for 53 coordination numbers. No formation energy or thermal conductivity was compared.", "properties": {"density": {"bar": "met", "least_change_taken_as_resolved": "12%"}, "Young's modulus": {"bar": "missed, with an error in a change of 21% (23% among films), against a bar of 11% and 64% for predicting no change", "least_change_taken_as_resolved": "26%"}, "refractive index": {"bar": "missed, with an error in a change of 4.1% among films, against a bar of 3.5% and 19% for predicting no change", "least_change_taken_as_resolved": "7%"}, "dielectric constant κ": {"bar": "missed, with an error in a change of 37% (45% among films), against a bar of 15% and 90% for predicting no change", "least_change_taken_as_resolved": "57%"}, "Tauc gap": {"bar": "missed, with an error in a change of 23%, against a bar of 9% and 39% for predicting no change", "least_change_taken_as_resolved": "26%"}, "mean bond length": {"bar": "missed, with an error in a change of 2.7% among films, against a bar of 2% and 22% for predicting no change", "least_change_taken_as_resolved": "4%"}, "mean coordination number": {"bar": "missed, with an error in a change of 13% (15% among films), against a bar of 10% and 69% for predicting no change", "least_change_taken_as_resolved": "17%"}}}, "atoms_in_the_cell": {"Al": 12, "B": 10, "N": 12, "O": 51, "Si": 18}, "density_g_per_cm3": 2.62, "youngs_modulus_gpa": 110.718, "mean_coordination": 3.825, "mean_bond_length_angstrom": 1.656, "formation_energy_ev_per_atom": -2.518, "static_dielectric_constant": 5.836, "refractive_index": 1.645, "tauc_gap_ev": 5.816, "bulk_modulus_gpa": 73.591, "shear_modulus_gpa": 44.314, "electronic_dielectric_constant": 2.664, "hse06_gap_between_levels_at_gamma_ev": 4.869, "failures": [], "structure_from_the_learned_potential": {"cubic_cell_side_angstrom": 10.677, "positions_angstrom": {"Al": [[7.894, 6.783, 1.176], [7.26, 3.676, 9.338], [8.063, 7.862, 6.334], [2.166, 7.973, 4.435], [3.98, 4.457, 0.015], [9.215, 6.363, 8.858], [3.819, 9.743, 5.743], [2.683, 1.695, 9.831], [6.24, 2.645, 7.239], [8.498, 4.81, 6.285], [1.816, 6.536, 2.184], [10.14, 8.185, 0.646]], "B": [[8.217, 0.252, 2.925], [9.367, 9.798, 7.982], [3.829, 2.403, 4.5], [0.554, 3.876, 6.483], [4.761, 4.975, 6.914], [4.328, 10.368, 10.504], [5.459, 6.926, 8.245], [1.121, 10.345, 0.435], [5.638, 0.989, 4.943], [7.878, 1.376, 5.18]], "N": [[0.709, 0.183, 6.256], [8.422, 5.066, 1.715], [3.414, 7.58, 2.035], [3.647, 9.16, 10.106], [3.083, 1.701, 5.603], [1.984, 4.165, 6.225], [8.165, 9.032, 7.841], [8.732, 7.599, 10.25], [5.453, 3.61, 9.982], [4.781, 10.08, 1.244], [4.294, 5.603, 5.765], [4.319, 0.923, 9.837]], "O": [[0.925, 7.063, 0.533], [6.469, 7.334, 9.009], [8.362, 5.07, 9.708], [4.471, 5.202, 1.493], [6.401, 7.494, 5.874], [7.871, 4.691, 4.637], [2.611, 3.154, 0.244], [3.925, 8.126, 5.075], [5.319, 10.512, 5.506], [0.199, 5.941, 8.899], [10.562, 9.802, 0.423], [9.4, 0.502, 7.996], [6.922, 9.669, 10.276], [4.61, 3.504, 6.967], [5.4, 5.576, 7.936], [6.645, 1.757, 5.76], [8.314, 2.853, 10.541], [6.223, 7.218, 1.261], [10.212, 4.608, 6.109], [3.491, 3.643, 4.081], [9.565, 3.221, 3.3], [2.585, 2.411, 8.287], [0.707, 2.229, 1.675], [9.07, 1.615, 5.692], [2.789, 5.562, 9.928], [2.325, 6.152, 4.096], [9.168, 7.779, 2.153], [9.965, 5.862, 3.727], [2.518, 10.041, 4.533], [2.8, 9.604, 7.347], [1.94, 7.702, 8.756], [9.491, 0.648, 2.725], [10.63, 4.127, 0.169], [0.876, 1.62, 4.069], [7.489, 3.838, 7.432], [7.522, 10.095, 2.13], [1.612, 4.817, 2.013], [2.035, 9.868, 1.406], [4.454, 7.769, 7.853], [6.455, 1.304, 0.675], [1.242, 8.108, 5.914], [10.578, 9.105, 7.999], [4.963, 1.78, 4.055], [5.436, 6.561, 3.577], [1.451, 0.579, 10.181], [9.087, 8.126, 4.876], [0.787, 7.862, 3.231], [6.596, 1.799, 8.687], [8.56, 6.363, 7.177], [7.525, 0.698, 4.058], [0.27, 2.663, 7.148]], "Si": [[1.475, 6.446, 9.701], [10.449, 1.939, 2.936], [2.904, 4.924, 4.963], [5.122, 6.967, 5.08], [3.417, 9.028, 1.176], [7.551, 8.515, 9.359], [1.754, 0.729, 5.042], [6.419, 10.397, 0.978], [10.213, 1.278, 6.842], [1.079, 9.321, 6.916], [9.879, 7.468, 3.635], [3.273, 8.559, 8.625], [8.872, 4.704, 3.342], [1.229, 3.63, 1.04], [2.936, 2.881, 6.862], [5.647, 1.933, 10.076], [4.914, 6.631, 2.032], [9.012, 4.196, 0.353]]}}, "structure_relaxed_by_dft": {"cubic_cell_side_angstrom": 10.678, "positions_angstrom": {"Al": [[7.897, 6.77, 1.149], [7.272, 3.674, 9.325], [8.061, 7.869, 6.334], [2.146, 7.982, 4.463], [3.994, 4.449, 0.014], [9.221, 6.359, 8.85], [3.808, 9.731, 5.764], [2.692, 1.697, 9.829], [6.232, 2.649, 7.243], [8.493, 4.821, 6.278], [1.825, 6.538, 2.187], [10.14, 8.18, 0.641]], "B": [[8.24, 0.244, 2.934], [9.358, 9.817, 7.994], [3.808, 2.4, 4.494], [0.554, 3.893, 6.487], [4.762, 4.976, 6.907], [4.34, 10.373, 10.496], [5.452, 6.937, 8.238], [1.128, 10.34, 0.434], [5.61, 0.999, 4.981], [7.882, 1.38, 5.19]], "N": [[0.691, 0.18, 6.265], [8.419, 5.057, 1.702], [3.425, 7.561, 2.001], [3.654, 9.174, 10.098], [3.067, 1.703, 5.605], [1.985, 4.184, 6.228], [8.156, 9.048, 7.836], [8.737, 7.601, 10.235], [5.47, 3.616, 9.975], [4.801, 10.067, 1.235], [4.31, 5.595, 5.748], [4.332, 0.929, 9.837]], "O": [[0.918, 7.054, 0.537], [6.46, 7.353, 9.004], [8.365, 5.075, 9.71], [4.483, 5.184, 1.496], [6.397, 7.49, 5.885], [7.874, 4.693, 4.629], [2.627, 3.154, 0.238], [3.916, 8.124, 5.072], [5.299, 10.525, 5.552], [0.202, 5.927, 8.901], [10.569, 9.795, 0.425], [9.408, 0.519, 8.022], [6.936, 9.681, 10.287], [4.605, 3.501, 6.954], [5.387, 5.584, 7.934], [6.637, 1.762, 5.759], [8.337, 2.844, 10.515], [6.229, 7.209, 1.243], [10.203, 4.617, 6.122], [3.462, 3.639, 4.069], [9.575, 3.22, 3.29], [2.592, 2.418, 8.29], [0.731, 2.226, 1.677], [9.063, 1.644, 5.719], [2.799, 5.564, 9.937], [2.329, 6.168, 4.094], [9.166, 7.765, 2.139], [9.97, 5.857, 3.712], [2.501, 10.028, 4.549], [2.785, 9.607, 7.354], [1.93, 7.706, 8.777], [9.512, 0.643, 2.714], [10.641, 4.123, 0.176], [0.869, 1.618, 4.079], [7.482, 3.851, 7.423], [7.536, 10.092, 2.139], [1.621, 4.821, 2.013], [2.042, 9.852, 1.407], [4.438, 7.778, 7.853], [6.459, 1.315, 0.688], [1.226, 8.1, 5.94], [10.569, 9.113, 8.026], [4.952, 1.773, 4.064], [5.442, 6.579, 3.568], [1.468, 0.578, 10.187], [9.082, 8.124, 4.87], [0.786, 7.866, 3.237], [6.613, 1.805, 8.689], [8.559, 6.371, 7.18], [7.562, 0.681, 4.072], [0.284, 2.671, 7.152]], "Si": [[1.476, 6.438, 9.711], [10.463, 1.937, 2.932], [2.905, 4.931, 4.955], [5.12, 6.97, 5.075], [3.433, 9.022, 1.175], [7.548, 8.529, 9.356], [1.741, 0.723, 5.055], [6.435, 10.405, 0.991], [10.211, 1.293, 6.86], [1.061, 9.322, 6.935], [9.877, 7.465, 3.626], [3.26, 8.565, 8.63], [8.871, 4.698, 3.33], [1.246, 3.628, 1.039], [2.926, 2.886, 6.86], [5.66, 1.938, 10.079], [4.92, 6.623, 2.02], [9.02, 4.188, 0.346]]}}, "run_times": ["melt and quench on the learned potential PET-MAD-S 1.6 (with VASP's single points, to correct its pressure), 6 runs (103 atoms): 2,671 to 11,131 s each on 4 vCPUs (AMD EPYC, Intel Xeon).", "r²SCAN+rVV10 relaxation in VASP, 6 runs (103 atoms): 228 to 534 s each on 16 vCPUs (AMD EPYC, Intel Xeon).", "r²SCAN response to a field in VASP, 4 runs (103 atoms): 458 to 1,554 s each on 16 vCPUs (AMD EPYC, Intel Xeon).", "r²SCAN+rVV10 force constants in VASP, 4 runs (103 atoms): 311 to 730 s each on 16 vCPUs (AMD EPYC, Intel Xeon).", "r²SCAN+rVV10 elastic constants in VASP, 6 runs (103 atoms): 590 to 825 s each on 16 vCPUs (AMD EPYC, Intel Xeon).", "HSE06 levels in VASP, 4 runs (103 atoms): 96 to 198 s each on 16 vCPUs (AMD EPYC, Intel Xeon).", "r²SCAN optical spectrum in VASP, 4 runs (103 atoms): 371 to 855 s each on 16 vCPUs (AMD EPYC, Intel Xeon).", "r²SCAN response to a field in VASP (again, by damped steps, as the Born charges had missed their sum rule) (103 atoms): 1,775 s on 16 vCPUs (AMD EPYC)."]}